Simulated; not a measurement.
{"material": "amorphous SiO₂/largely crystalline HfO₂ with an oxide layer of 75% Ga and 25% Ge", "family": "dipole layers between amorphous silica and largely crystalline hafnia", "design": {"dopant": "Ge", "codopant": "Ga", "share": 75}, "added_cations_1e14_per_cm2": {"Ga": 5.44, "Ge": 1.81}, "method": "Learned potentials made this structure. NEP89 quenched the two films, and PET-MAD relaxed them, and then, with every mass set to 25 u, melted the middle of the stack at 5000 K, held it at 3200 K for 4.5 ps, cooled it to 1400 K in 9 ps and then to 100 K, and relaxed it. r²SCAN at 500 eV (PAW, Γ point, dipole correction) then relaxed it for up to 12 steps, towards 0.12 eV/Å. Atoms tagged 0 stayed where the potentials put them, and those tagged 2 moved as one body. The undoped stacks' and crystalline oxides' values were calculated beforehand in the DFT code, with the same PAW files. A threshold shift is the vacuum step of a blank, which is the same stack with a layer of HfO₂, less this stack's.", "check_against_measurements": "This method missed its check: for six elements, differences between mean shifts were 0.32 V off, where 0.25 was allowed and predicting no change gives 0.44. That supports a large change's direction, and not its size. The other quantities are unchecked. No measured shift was compared for Ga. No measured shift was compared for Ge.", "limits": "There is no silicon channel, gate metal or fixed charge, and the layer was put at the interface by hand. The potentials have no explicit long-range electrostatics. PET-MAD's energies favour large dipoles more than r²SCAN's do, so it probably exaggerates differences between layers. The slab's free faces can set its gap. The melt's height is fixed by an assumed volume for each oxide, which the added thickness mostly repeats.", "note": "This is one small glass. Its step scatters from glass to glass by 0.6 to 1.2 V, depending on the layer, so only the mean of many is a prediction. A state's shares are as the DFT code divides it among the atoms, and another division would give other shares.", "zero_of_the_shifts": "The blank only adds HfO₂ to HfO₂, which should shift nothing, yet its vacuum step lies 0.26 ± 0.05 V from that of the stack with no layer, for an unknown cause. So the zero of these shifts is unsure by about that much, and those from the blank were mostly more negative than the measured ones.", "threshold_shift_of_all_cells_V": {"mean": 0.175, "standard_error": 0.072, "cells": 128, "mean_from_the_stack_with_no_layer": 0.44}, "r2SCAN": {"vacuum_step_hafnia_less_silica_eV": -1.264, "slab_gap_eV": 3.44, "highest_filled_state_shares": {"Si": 0.0, "O": 0.95, "Hf": 0.04, "Ga": 0.0, "Ge": 0.0}, "lowest_empty_state_shares": {"Si": 0.0, "O": 0.4, "Hf": 0.59, "Ga": 0.0, "Ge": 0.0}, "threshold_shift_V": -0.668, "largest_force_left_eV_per_angstrom": 0.114, "dopants": {"Ga": {"effective_coordination_number": 4.21, "oxygen_bond_angstrom": 1.875, "share_of_its_oxygens_on_Si": 0.4, "share_of_its_oxygens_on_Hf": 0.5}, "Ge": {"effective_coordination_number": 3.99, "oxygen_bond_angstrom": 1.756, "share_of_its_oxygens_on_Si": 0.38, "share_of_its_oxygens_on_Hf": 0.25}}, "Si_O_Si_bridges": 42, "oxygens_on_one_Si": 12, "O_O_bonds": 0}, "structure_from_the_learned_potentials": {"cell_angstrom": [10.5, 10.5, 29.0], "elements": "Si O O O O Si Si O O O Si O Si O O Si Si O Si Si O O O O O O O Si O O Si O O O O O O O Si O Si Si O O Si O Si O O O O Si O O O O Si O O O Si O O Si O O Si O O Si Si Si O Hf Hf O O O O O O O O Hf O Hf O O O O O Hf O Hf O Hf O O O O O Hf Hf O O Hf Hf O O O O O Hf Hf O O O O Hf Hf O O O O Hf Hf O O O O Hf Hf O O Hf Hf O Hf Hf O O O Hf O Ga O O O O Ga Ge O O O Ga O O O O Ge Ga O Ga O Ga", "tags": "000001011011011100101010101100101100001101100101011011011110000110100100221222121111112221212121122121112212111222111122122112111222222112212211111111111111111111111", "positions_angstrom": [[2.89, 8.423, 6.002], [7.888, 6.806, 6.35], [8.286, 2.009, 7.328], [9.665, 8.575, 5.854], [4.387, 8.602, 5.426], [10.255, 2.88, 12.824], [6.776, 9.222, 8.883], [4.363, 3.699, 9.791], [0.931, 3.767, 13.566], [8.072, 8.752, 8.019], [8.146, 0.512, 16.672], [0.13, 5.82, 10.578], [1.938, 3.24, 7.068], [7.235, 0.168, 9.384], [7.902, 8.709, 12.867], [9.103, 5.998, 10.076], [1.843, 8.073, 8.543], [3.144, 2.26, 6.589], [9.003, 7.77, 12.183], [1.388, 6.0, 6.543], [6.384, 2.203, 10.709], [4.971, 0.527, 5.836], [1.029, 0.2, 10.845], [1.742, 9.541, 5.644], [8.143, 4.949, 10.845], [8.966, 5.626, 8.538], [8.702, 7.509, 10.579], [8.048, 4.984, 12.461], [0.643, 9.047, 8.001], [0.4, 2.81, 6.764], [10.298, 1.213, 10.468], [2.182, 4.626, 6.306], [2.712, 2.109, 10.917], [8.879, 3.723, 13.037], [7.006, 9.18, 5.591], [5.868, 2.868, 6.281], [1.496, 6.551, 8.075], [10.315, 5.756, 6.246], [2.556, 0.537, 11.363], [5.908, 8.556, 10.144], [8.16, 8.385, 6.425], [7.226, 0.824, 10.848], [8.83, 0.874, 11.133], [10.125, 0.452, 6.374], [8.85, 5.644, 6.914], [2.644, 0.209, 12.969], [0.329, 9.528, 6.464], [2.045, 7.661, 10.157], [4.987, 1.571, 8.34], [0.112, 2.635, 11.254], [1.889, 6.35, 12.664], [9.874, 1.693, 7.345], [4.553, 8.677, 12.675], [6.643, 2.171, 13.701], [2.157, 7.042, 5.566], [0.046, 8.188, 12.414], [5.123, 9.422, 11.326], [2.418, 4.832, 10.914], [8.844, 6.304, 12.948], [5.635, 9.435, 7.756], [4.702, 1.822, 6.747], [6.578, 3.609, 8.642], [3.113, 8.473, 7.618], [1.59, 6.311, 11.03], [8.772, 1.98, 16.295], [1.97, 3.516, 8.653], [2.803, 3.486, 10.055], [10.328, 1.296, 8.83], [8.047, 4.34, 6.45], [5.544, 2.695, 9.418], [7.188, 3.207, 7.172], [5.518, 9.542, 6.143], [3.468, 2.209, 21.746], [10.467, 0.738, 23.139], [9.775, 10.186, 19.331], [6.963, 2.208, 21.751], [5.212, 4.696, 23.516], [5.218, 7.137, 23.567], [2.624, 0.169, 17.941], [5.219, 9.945, 23.512], [9.901, 5.237, 18.564], [5.221, 6.12, 19.082], [7.574, 6.268, 18.035], [1.931, 2.165, 18.135], [9.71, 8.023, 15.079], [3.428, 5.057, 19.476], [10.464, 4.736, 21.559], [10.462, 7.46, 21.754], [10.472, 9.987, 21.555], [8.221, 0.744, 19.674], [1.72, 9.942, 23.51], [3.188, 9.254, 19.126], [3.464, 4.737, 21.561], [9.246, 6.666, 16.652], [10.465, 2.211, 21.753], [6.614, 1.821, 19.317], [1.423, 8.836, 19.922], [3.465, 7.457, 21.756], [8.713, 4.696, 23.515], [8.504, 3.496, 19.949], [6.969, 7.455, 21.748], [9.385, 3.386, 17.89], [4.682, 0.448, 17.092], [4.68, 6.813, 15.956], [1.719, 1.884, 23.563], [3.468, 0.738, 23.137], [6.957, 4.861, 19.391], [8.711, 7.14, 23.574], [9.064, 8.382, 19.955], [3.192, 5.005, 17.469], [9.356, 4.662, 16.089], [3.471, 9.982, 21.556], [6.966, 5.99, 23.143], [8.714, 3.326, 22.041], [5.38, 3.545, 19.91], [0.086, 1.613, 18.679], [4.879, 0.883, 19.136], [7.399, 7.767, 16.077], [6.964, 0.74, 23.142], [8.715, 8.576, 22.039], [10.497, 7.657, 17.797], [1.713, 4.692, 23.515], [8.719, 9.949, 23.507], [7.84, 0.012, 15.134], [2.753, 6.744, 16.266], [1.714, 8.573, 22.039], [9.081, 10.004, 17.452], [2.264, 3.33, 19.672], [2.394, 8.266, 14.645], [5.213, 1.889, 23.569], [5.214, 3.328, 22.041], [5.218, 8.574, 22.04], [1.709, 7.134, 23.569], [6.966, 9.986, 21.558], [10.46, 5.988, 23.144], [5.879, 7.318, 17.392], [0.807, 6.273, 15.501], [1.716, 3.326, 22.039], [3.462, 5.988, 23.146], [1.934, 6.194, 19.865], [8.713, 1.888, 23.568], [6.966, 4.733, 21.56], [0.102, 6.846, 19.559], [2.867, 7.793, 17.88], [8.249, 1.782, 14.398], [7.19, 3.383, 18.004], [6.262, 10.472, 11.826], [0.877, 3.256, 16.85], [6.544, 4.948, 12.979], [0.717, 7.576, 14.013], [3.515, 9.463, 13.901], [2.718, 4.791, 15.034], [3.652, 2.238, 16.85], [5.572, 3.991, 15.465], [0.653, 4.397, 15.408], [3.796, 10.196, 10.687], [4.334, 10.147, 15.275], [5.092, 9.059, 18.044], [9.909, 1.57, 13.682], [5.682, 3.629, 13.762], [2.65, 4.64, 13.152], [4.119, 3.587, 12.965], [3.938, 3.912, 16.147], [6.682, 0.824, 17.338], [8.074, 8.742, 14.658]]}, "structure_after_r2SCAN": {"cell_angstrom": [10.5, 10.5, 29.0], "elements": "Si O O O O Si Si O O O Si O Si O O Si Si O Si Si O O O O O O O Si O O Si O O O O O O O Si O Si Si O O Si O Si O O O O Si O O O O Si O O O Si O O Si O O Si O O Si Si Si O Hf Hf O O O O O O O O Hf O Hf O O O O O Hf O Hf O Hf O O O O O Hf Hf O O Hf Hf O O O O O Hf Hf O O O O Hf Hf O O O O Hf Hf O O O O Hf Hf O O Hf Hf O Hf Hf O O O Hf O Ga O O O O Ga Ge O O O Ga O O O O Ge Ga O Ga O Ga", "tags": "000001011011011100101010101100101100001101100101011011011110000110100100221222121111112221212121122121112212111222111122122112111222222112212211111111111111111111111", "positions_angstrom": [[2.89, 8.423, 6.002], [7.888, 6.806, 6.35], [8.286, 2.009, 7.328], [9.665, 8.575, 5.854], [4.387, 8.602, 5.426], [10.34, 3.049, 12.744], [6.776, 9.222, 8.883], [4.362, 3.762, 9.724], [1.01, 3.954, 13.452], [8.072, 8.752, 8.019], [8.212, 0.812, 16.509], [0.16, 5.891, 10.558], [1.938, 3.24, 7.068], [7.255, 0.162, 9.396], [8.027, 8.936, 12.708], [9.135, 6.062, 10.05], [1.843, 8.073, 8.543], [3.144, 2.26, 6.589], [9.08, 7.923, 12.075], [1.388, 6.0, 6.543], [6.344, 2.229, 10.69], [4.971, 0.527, 5.836], [1.042, 0.326, 10.879], [1.742, 9.541, 5.644], [8.186, 5.039, 10.856], [8.966, 5.626, 8.538], [8.742, 7.589, 10.495], [8.11, 5.157, 12.464], [0.643, 9.047, 8.001], [0.4, 2.81, 6.764], [10.303, 1.311, 10.465], [2.182, 4.626, 6.306], [2.733, 2.223, 10.938], [8.967, 3.903, 13.052], [7.006, 9.18, 5.591], [5.868, 2.868, 6.281], [1.496, 6.551, 8.075], [10.315, 5.756, 6.246], [2.58, 0.652, 11.359], [5.891, 8.59, 10.149], [8.16, 8.385, 6.425], [7.226, 0.877, 10.835], [8.826, 1.004, 11.117], [10.125, 0.452, 6.374], [8.85, 5.644, 6.914], [2.713, 0.393, 12.964], [0.329, 9.528, 6.464], [2.081, 7.734, 10.134], [4.987, 1.571, 8.34], [0.114, 2.783, 11.162], [1.947, 6.501, 12.608], [9.874, 1.693, 7.345], [4.57, 8.785, 12.669], [6.723, 2.358, 13.515], [2.157, 7.042, 5.566], [0.135, 8.31, 12.258], [5.121, 9.497, 11.303], [2.446, 4.934, 10.874], [8.903, 6.492, 12.9], [5.635, 9.435, 7.756], [4.702, 1.822, 6.747], [6.578, 3.609, 8.642], [3.113, 8.473, 7.618], [1.609, 6.41, 11.007], [8.844, 2.28, 16.136], [1.97, 3.516, 8.653], [2.811, 3.566, 10.037], [10.328, 1.296, 8.83], [8.047, 4.34, 6.45], [5.522, 2.716, 9.401], [7.188, 3.207, 7.172], [5.518, 9.542, 6.143], [3.511, 2.591, 21.558], [10.51, 1.121, 22.951], [9.87, 10.496, 19.13], [7.007, 2.591, 21.562], [5.256, 5.078, 23.327], [5.262, 7.52, 23.378], [2.712, 0.494, 17.872], [5.263, 10.328, 23.324], [9.884, 5.572, 18.413], [5.266, 6.491, 18.888], [7.611, 6.646, 17.864], [1.991, 2.485, 17.992], [9.792, 8.333, 14.937], [3.496, 5.4, 19.302], [10.508, 5.119, 21.37], [10.505, 7.842, 21.565], [10.516, 10.37, 21.366], [8.327, 1.07, 19.498], [1.763, 10.325, 23.321], [3.206, 9.491, 18.951], [3.508, 5.12, 21.372], [9.281, 6.974, 16.508], [10.509, 2.594, 21.564], [6.754, 2.199, 19.176], [1.419, 9.167, 19.735], [3.509, 7.84, 21.568], [8.757, 5.078, 23.326], [8.509, 3.795, 19.77], [7.013, 7.838, 21.559], [9.437, 3.703, 17.712], [4.768, 0.791, 17.021], [4.764, 7.086, 15.802], [1.763, 2.267, 23.374], [3.512, 1.121, 22.949], [7.006, 5.228, 19.203], [8.755, 7.523, 23.385], [9.099, 8.727, 19.78], [3.27, 5.271, 17.312], [9.397, 4.962, 15.93], [3.515, 10.365, 21.367], [7.009, 6.372, 22.954], [8.757, 3.708, 21.853], [5.426, 3.949, 19.725], [0.154, 1.926, 18.503], [4.995, 1.335, 18.987], [7.454, 8.098, 15.901], [7.008, 1.123, 22.953], [8.758, 8.958, 21.85], [10.526, 7.97, 17.647], [1.756, 5.075, 23.326], [8.763, 10.331, 23.318], [7.889, 0.306, 14.979], [2.834, 6.987, 16.09], [1.758, 8.956, 21.85], [9.153, 10.302, 17.27], [2.304, 3.681, 19.508], [2.444, 8.504, 14.559], [5.257, 2.272, 23.38], [5.258, 3.71, 21.852], [5.262, 8.956, 21.851], [1.753, 7.517, 23.38], [7.01, 10.368, 21.369], [10.504, 6.371, 22.956], [5.937, 7.689, 17.221], [0.862, 6.534, 15.366], [1.76, 3.709, 21.85], [3.506, 6.37, 22.957], [1.986, 6.537, 19.655], [8.757, 2.271, 23.38], [7.01, 5.116, 21.371], [0.129, 7.164, 19.407], [2.894, 8.089, 17.661], [8.334, 2.063, 14.251], [7.264, 3.761, 17.81], [6.256, 10.539, 11.814], [0.933, 3.59, 16.717], [6.613, 5.162, 12.983], [0.783, 7.831, 13.906], [3.613, 9.67, 13.881], [2.797, 5.038, 14.89], [3.655, 2.5, 16.672], [5.644, 4.113, 15.358], [0.693, 4.679, 15.253], [3.794, 10.284, 10.671], [4.446, 10.365, 15.229], [5.131, 9.396, 17.972], [10.003, 1.729, 13.578], [5.74, 3.789, 13.652], [2.734, 4.804, 13.04], [4.198, 3.758, 12.836], [3.998, 4.166, 16.007], [6.77, 1.151, 17.194], [8.162, 9.056, 14.497]]}, "run_times": ["melt and quench of 2 cells with the learned potential PET-MAD, 64 runs (165 atoms): 2,608 to 5,691 s each on 4 vCPUs (AMD EPYC, Intel Xeon).", "r²SCAN relaxation, 128 runs (165 atoms): 103 to 816 s each on 16 vCPUs (AMD EPYC, Intel Xeon).", "HSE06 single point, 4 runs (165 atoms): 396 to 759 s each on 16 vCPUs (AMD EPYC)."]}